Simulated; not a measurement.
{"formula": "Lu2Ti2O7", "space_group": "Fd-3m", "property": "electric field gradients and quadrupole couplings", "method": {"name": "r²SCAN", "program": "dft", "known_error": "In our tests on 74 crystals, 83 quadrupole couplings of various elements lay typically 10% from the measured ones, and within 25% four times in five, though small ones can be far off."}, "notes": ["The gradients are for atoms at rest. Vzz is the tensor's principal value of largest size. A coupling is the size of eQVzz/h, for the isotope's tabulated quadrupole moment Q (Stone, IAEA, INDC(NDS)-0833, 2021). A site's number counts its element's sites in the structure's order.", "Spin–orbit coupling is left out, which can move the gradients at and beside Lu. In our tests it moved some heavy elements' by next to nothing, and Bi's in Bi₂Se₃ by over half.", "The remaining notes are on the crystal's structure and ground state.", "A real form can lie above another if it is made at high pressure or temperature. DFT can also misrank two forms, as r²SCAN puts rutile above anatase, and hcp Co above bcc.", "In a wide-gap oxide of Ti, V, Nb, Ta, Mo or W, the gap in r²SCAN is typically 0 to 15% below the measured edge of absorption, by our tests."], "values": {"sites": {"Lu": {"Vzz_1e21_V_per_m2": -29.0, "asymmetry": 0.0, "isotope": "175Lu", "quadrupole_coupling_size_MHz": 2449, "highest_NQR_line_MHz": 525}, "Ti": {"Vzz_1e21_V_per_m2": 5.11, "asymmetry": 0.0, "Vzz_axis": "along ⟨111⟩", "isotope": "49Ti", "quadrupole_coupling_size_MHz": 30.5, "highest_NQR_line_MHz": 6.54}, "O1": {"Vzz_1e21_V_per_m2": 0.0}, "O2": {"Vzz_1e21_V_per_m2": 1.41, "asymmetry": 0.46, "isotope": "17O", "quadrupole_coupling_size_MHz": 0.875, "highest_NQR_line_MHz": 0.253}}}, "structure": {"origin_choice": 2, "cell": {"a": 9.999}, "sites": [["Lu", "16c", 0, 0, 0], ["Ti", "16d", 0.5, 0.5, 0.5], ["O", "8a", 0.125, 0.125, 0.125], ["O", "48f", 0.4179, 0.125, 0.125]], "relaxed_in": "r²SCAN", "starting_structure": "a calculated one from the Materials Project"}, "ground_state": {"method": "r²SCAN", "program": "dft", "energy_above_hull_meV_per_atom": 19, "magnetic_order": "none"}, "notes_on_the_results": {"notes": ["The remaining notes are on the crystal's structure and ground state.", "The crystal lies 19 meV per atom above another structure of this formula, one built by analogy with a form of Tb₂Ti₂O₇, in space group P2_1."]}, "run_times": {"this_property": ["r²SCAN single point with electric field gradients (22 atoms, 6×6×6 k-mesh): 20 s on 4 vCPUs (Intel Xeon)."]}}